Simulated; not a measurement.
{"formula": "TiTaPt2", "space_group": "P4/mmm", "property": "optical response and colour of a metal", "method": {"name": "r²SCAN", "program": "dft", "known_error": "In our tests on 21 metals, its reflectance near 633 nm missed the measured one by 4 percentage points in the median, but by 19 to 28 in copper, TiN and AuAl₂, and in an earlier test by 38 in VN."}, "notes": ["The spectrum is that of independent particles, without local fields or spin–orbit coupling. The free electrons' damping isn't calculated, but taken as 0.1 eV. The transitions between bands are smeared by 0.1 eV, and their lifetimes, which would smooth peaks and dips, are left out.", "A reflectance is a flat surface's at normal incidence, and the colour is that of its mirror reflection in daylight. They and ε are means over polarisations. The film is free-standing and has that mean ε, and the sunlight is AM1.5G. The sphere is far smaller than the wavelength, and a value for a range is a mean over photon energy.", "These are the figures of the magnetic order that is given, and can change much with that order. The plasma energy and colour can be far off if the moments are false.", "The lowest plasmon is taken as the first energy at which ε₁ rises through zero with an ε₂ under 2, or under 5 if that zero is sharp. The strongest peak of energy loss can lie far higher. Over 8 eV ε₁ often grazes zero, so the plasmon can be many eV wide, and another zero could have counted. Its energy hasn't been tested against measurement."], "caution": "The crystal's structure or ground state is in some doubt; see the notes after the results.", "structure": {"cell": {"a": 3.951, "c": 4.016}, "sites": [["Ti", "1a", 0, 0, 0], ["Ta", "1c", 0.5, 0.5, 0], ["Pt", "2e", 0, 0.5, 0.5]], "relaxed_in": "r²SCAN", "starting_structure": "a calculated one from the Alexandria database"}, "values": {"unscreened_plasma_energy_of_free_electrons_eV": 5.82, "least_unscreened_plasma_energy_over_polarisations_eV": 5.26, "polarisation_of_plasmon_and_onset": "along c", "lowest_plasmon_eV": 13.95, "interband_onset_eV": null, "reflectance_percent": {"450 nm": 49, "550 nm": 57, "633 nm": 63, "650 nm": 63}, "permittivity_at_633_nm": {"ε1": -10, "ε2": 25}, "interband_ε2": {"0.5 eV": 31, "0.75 eV": 21, "1 eV": 25, "1.25 eV": 36, "1.5 eV": 33, "2 eV": 23, "3 eV": 14, "5 eV": 12}, "plasmonic_quality_−ε1/ε2_at_633_nm": 0.41, "colour_CIELAB": {"L*": 81, "a*": 0, "b*": 8, "C*": 8}, "sunlight_absorbed_by_an_opaque_piece_percent": 37, "daylight_through_a_10_nm_film_percent": 22, "width_of_hyperbolic_range_eV": 0.0, "absorption_of_a_small_sphere_in_water_um2_per_um3": {"400 to 700 nm": 15, "700 to 1350 nm": 4.8}, "mean_interband_ε2_from_800_to_2500_nm": 28}, "ground_state": {"method": "r²SCAN", "program": "dft", "energy_above_hull_meV_per_atom": 48, "magnetic_order": "antiferromagnetic", "kind_of_order_is_decided_in_this_method": false}, "notes_on_the_results": {"notes": ["The free electrons' plasma energy is 5.82 eV (5.3 across c and 6.7 along c). The plasmon is given for light polarised along c, where the crystal conducts best. That polarisation's ε₁ first rises through zero at 2.08 eV, but with an ε₂ of 12 that is too damped to count as a plasmon. The lowest zero that is sharp, or has little loss, is the plasmon at 13.95 eV.", "Up to 8 eV, the mean ε₂ of the transitions between bands has a local peak of 36 at 1.3 eV. For light polarised along c, the ε₂ of the transitions between bands is already over 1 at 0.3 eV, the lowest energy that is looked at, so no onset is given. A clear window, in which it stays under 1 just above the plasmon, is looked for only where the plasmon lies under 5 eV.", "At 633 nm, by axis, ε is −15 + 31i across c and −1.3 + 13i along c. Depending on the polarisation, it reflects 70% across c and 49% along c, a contrast of 21 points.", "The absorption of a small sphere of it in water has no strong, clear peak between 0.5 and 5 eV, but rises to 41 μm² per μm³ by 5 eV. The sphere's plasmon needs ε₁ near −3.5 and a small ε₂.", "From 3.62 eV to 5.41 eV, ε₁ is negative for one polarisation and positive for another, and that is the widest of several such stretches. But to count as hyperbolic it has to be larger in size than ε₂ in both, and no such range is 0.05 eV wide. Within that stretch it comes nearest at 4.84 eV, where ε is −4.3 + 11i across c and 8.3 + 13i along c.", "The remaining notes are on the crystal's structure and ground state.", "The magnetic order is undecided, since the lowest states are too close to rank with confidence. Only some starts reach its moments, and DFT often gives such a metal moments that the real one lacks, so this one's may not be real."]}, "run_times": {"this_property": ["r²SCAN single point with independent-particle optics (8 atoms, 1,728 k-points, 142 bands, k·p interpolation between the k-points, spin-polarised): 2.9 min on 16 vCPUs (Intel Xeon)."]}}